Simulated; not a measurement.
{"property": "adsorption energy", "adsorbate": "HfF4", "adsorbate_name": "hafnium tetrafluoride", "adsorbate_formula": "F4Hf", "surface": "bare TiN(100)", "series": ["Adsorption of compounds of Hf on bare TiN(100), changing the ligands", "Adsorption of the compounds MF4 on bare TiN(100), changing the central atom M", "Adsorption of HfF4 on the metals, nitrides and oxides that meet in selective deposition, changing the surface"], "definition": "The energy of the slab with one adsorbate, less those of the relaxed clean slab and the free adsorbate, so that a negative one means binding. It has no zero-point, thermal or spin–orbit term.", "method": "Plane-wave PAW DFT, with a dipole correction and Gaussian smearing of 0.2 eV, extrapolated to none. r²SCAN+rVV10 relaxed the slabs at a cutoff of 570 eV with a shifted 2×2 mesh, and their energies are single points with a Γ-centred 3×3 mesh. rev-vdW-DF2 and vdW-DF2 each relaxed the lowest structure and its references again, with no search of its own (so a looser form may be lower in it) and with the slab scaled to its own lattice, at 510 eV (570 for vdW-DF2). The free adsorbate is in a box, at Γ with 0.01 eV of smearing. The DFT code's cutoffs are the middle of a smooth edge, and its single points have its search for lower electronic states. The slab's runs have no spin.", "slab": "The slab was cut from the bulk crystal, with 4 atomic layers. The lowest 2 are held at the bulk's places. Its cell has 52 Ti and 52 N, and one adsorbate on one side, which is 0.86 per nm².", "search": "The learned potential PET-MAD with D3 and another learned potential proposed poses from 208 starts and 48 further moves. DFT took a few steps in 8 trials, and went on to relax 2. The search was for the whole molecule, and didn't look for its reactions, whose products may lie much lower. Starts were put in contact, so a barrier may lie between the gas and a structure here.", "known_errors": "Against 5 measured energies of small molecules on RuO₂, IrO₂ and TiN, r²SCAN+rVV10 failed our check. It missed them by 0.47 eV on average (41% of their mean), mostly binding too strongly. The other methods' errors in the energies were 31% in rev-vdW-DF2, 17% in vdW-DF2 and 36% in RPBE. None of those adsorbates had F or Hf. Against the RPA on its own structures, on Cu, Ru, Mo and TiN, r²SCAN+rVV10 bound molecules more strongly by 0.42 eV on average (44%, in 38 cases), and atoms and radicals by 0.45 eV (12%, in 17). rev-vdW-DF2 did so by 21% and 13%. In 70 random cases, two searches that were at least as thorough as this one differed by over 0.05 eV in five (by up to 1.2 eV, or about 50%), and in a sixth only one of them found a minimum with the molecule whole. So a lower structure is missed in a few per cent or more. In 25 cases, 1.3 to 2 times the area moved the energy by 0.02 eV on average (1%), and 0.19 at most. On ten metallic faces two more held layers moved CO's and O's energies by 0.06 eV on average (2%), and by 0.13 at most. ", "adsorption_energy_eV": {"r²SCAN+rVV10": -3.07, "rev-vdW-DF2": -2.48, "vdW-DF2": -2.4}, "agreement": "The 3 functionals agree on the sign. They span 0.67 eV, or 22% of r²SCAN+rVV10's value.", "log10_of_the_desorption_rate_per_s": {"about": "Only an estimate, which takes the binding energy for the barrier. Its prefactor of 1e16 per second is assumed, and could be off by two or three powers of ten. Each 0.1 eV of error in the energy is about another, and r²SCAN+rVV10 mostly binds too strongly, so the true rate is probably higher, and may lie outside the range. A reaction may come first.", "150 °C": {"r²SCAN+rVV10": -21, "range_over_the_functionals": [-21, -13]}, "300 °C": {"r²SCAN+rVV10": -11, "range_over_the_functionals": [-11, -5]}}, "in_r²SCAN+rVV10": {"geometry": {"about": "A bond here is a distance within 0.4 Å of the sum of two covalent radii, or 0.3 Å with H.", "binding": "Its Hf is bonded to 1 N of the surface; 4 of its F are each bonded to 1 Ti of the surface.", "bonds_to_the_surface": {"adsorbate Hf (which had bonds to 4 F) to surface N (which had bonds to 5 Ti)": {"ang": [1.96], "bond_index_ICOBI": [1.17]}, "adsorbate F (which had bonds to 1 Hf) to surface Ti (which had 5 N among its neighbours)": {"ang": [2.22, 2.22, 2.22, 2.22], "bond_index_ICOBI": [0.2, 0.2, 0.2, 0.2]}}, "height_of_its_lowest_Hf_over_the_outermost_N_and_Ti_ang": 2.09, "its_most_changed_bonds_free_and_adsorbed_ang": {"Hf–F": [[1.886, 2.014], [1.886, 2.014], [1.886, 2.014], [1.886, 2.014]]}, "largest_move_in_the_slab_but_for_H_ang": {"Ti": 0.15}, "shortest_distance_to_its_periodic_images_ang": 6.87}, "parts_of_the_energy_eV": {"straining_the_slab": 0.63, "straining_the_adsorbate": 2.86, "joining_the_two_in_those_shapes": -6.56}, "rVV10's_term_within_the_whole_eV": -0.48, "bader_charges_e": {"net_on_the_adsorbate's_atoms": -0.54, "at_its_closest_bonds_before_and_after": {"adsorbate Hf (which had bonds to 4 F)": [2.78, 2.56], "surface N (which had bonds to 5 Ti)": [-1.78, -1.82], "adsorbate F (which had bonds to 1 Hf)": [-0.69, -0.78], "surface Ti (which had 5 N among its neighbours)": [1.84, 1.87]}}, "dipole_of_the_free_adsorbate_debye": 0.01, "work_function_clean_and_covered_eV": [2.78, 3.0], "d_band_centre_of_the_clean_site_from_the_fermi_level_eV": {"Ti": 0.83}, "vibrations": {"about": "Harmonic and unscaled. The slab is fixed but for atoms bonded to the adsorbate (unless 6.5 or more times as heavy as their partner), so some modes are partly the slab's. The zero-point change is with all of it fixed. The adsorbed list has only modes with over 12% of their kinetic energy on the adsorbate, so it may lack the Hf–N stretching against the surface, in which mostly the slab's lighter atom moves. Modes against the surface are rough, and those under 100 cm⁻¹ aren't listed.", "free_per_cm": [682, 663, 661, 661, 173, 173, 164, 163, 163], "adsorbed_per_cm": [523, 498, 498, 495, 309, 266, 259, 237, 237, 225, 219, 218, 202, 165, 165, 133, 122], "change_of_zero_point_energy_on_adsorption_eV": 0.03}, "structure": {"about": "In Å, from the slab's nearest atom, with z along the outward normal.", "cell_ang": [[10.77, 0.0, 0.0], [0.0, 10.77, 0.0], [0.0, 0.0, 27.0]], "adsorbate": ["Hf 0.00 0.00 1.96", "F -0.39 1.97 2.07", "F 1.97 0.39 2.07", "F -1.97 -0.39 2.07", "F 0.39 -1.97 2.07"], "nearest_atoms_of_the_slab": ["N 0.00 0.00 0.00", "Ti 0.43 -2.21 -0.13", "Ti -0.43 2.21 -0.13", "Ti 2.21 0.43 -0.13", "Ti -2.21 -0.43 -0.13", "N -1.67 -2.50 -0.09", "N 2.50 -1.67 -0.09", "N 1.67 2.50 -0.09", "N -2.50 1.67 -0.09", "N 0.84 -4.17 -0.06", "N -0.84 4.17 -0.06", "N 4.17 0.84 -0.06", "N -4.17 -0.84 -0.06", "Ti -2.92 3.73 -0.21", "Ti 2.92 -3.73 -0.21", "Ti 3.73 2.92 -0.21", "Ti -3.73 -2.92 -0.21", "Ti -1.25 -4.58 -0.22", "Ti 4.58 -1.25 -0.22", "Ti 1.26 4.58 -0.22", "Ti -4.58 1.26 -0.22"]}}, "as_the_other_functionals_relaxed_it": {"rev-vdW-DF2": {"lattice_longer_by_percent": 0.1, "bond_from_its_Hf_to_N_ang": 1.98}, "vdW-DF2": {"lattice_longer_by_percent": 2.5, "bond_from_its_Hf_to_N_ang": 1.99}}, "orbital_levels_from_the_vacuum_eV": {"about": "An empty level within 1.2 eV of the vacuum is left out.", "r²SCAN+rVV10": {"free_adsorbate": {"highest_filled": -10.6, "lowest_empty": -1.22}}}, "runs_below": "They are those on the slab with its adsorbate, and any that ran out of memory. The references' had like inputs, and are left out with their warnings. The first steps were stopped after six on purpose, which the DFT code can call a failure.", "run_times": ["relaxations with a learned potential, and not DFT (109 atoms): 38 s on one shared H100.", "search for poses with the learned potential PET-MAD-S 1.6.0 and D3 (109 atoms): 687 s on 16 vCPUs (Intel Xeon).", "r²SCAN+rVV10 first steps from several poses in the DFT code, 2 runs (109 atoms): 737 to 1,191 s each on 8 vCPUs (AMD EPYC, Intel Xeon).", "r²SCAN+rVV10 relaxation (109 atoms): 178 s on 8 vCPUs (AMD EPYC).", "r²SCAN+rVV10 forces at displaced structures, for vibrations, in the DFT code (109 atoms): 4,724 s on 8 vCPUs (AMD EPYC).", "r²SCAN+rVV10 single point (109 atoms): 577 s on 16 vCPUs (AMD EPYC).", "run in the DFT code that needed more memory: 362 s on 8 vCPUs (AMD EPYC).", "rev-vdW-DF2 relaxation (109 atoms): 184 s on 8 vCPUs (AMD EPYC).", "rev-vdW-DF2 single point (109 atoms): 62 s on 16 vCPUs (AMD EPYC).", "vdW-DF2 relaxation (109 atoms): 197 s on 8 vCPUs (AMD EPYC).", "vdW-DF2 single point (109 atoms): 111 s on 16 vCPUs (AMD EPYC)."]}